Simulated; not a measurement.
{"formula": "AgZnPS4", "space_group": "Pna2_1", "property": "Raman spectrum", "method": {"name": "harmonic modes at Γ, from force constants, Born charges and Raman tensors by perturbation theory in r²SCAN, with Placzek's formula for a powder's areas at 532 nm and 300 K, off resonance", "program": "The DFT code, with our own scripts for the modes, their symmetries and their areas", "known_error": "In our tests on 40 insulators, half of 110 measured Raman lines were met within 1.4%, and nine in ten within 7%; the line of largest area was the one that is measured strongest in 8 of 10 crystals (whose spectra we took from memory), and no efficiency was set against a measured one."}, "notes": ["Strongest means of largest area. Widths aren't calculated, and a narrow line may stand taller.", "Only a few kinds of bond are examined in naming a mode's motion, so it may also stretch others.", "The remaining notes are on the crystal's structure and ground state.", "r²SCAN puts Cu's and Ag's filled d levels too high, so such a compound's gap is typically 0.6 to 1.1 eV too narrow, and can close."], "caution": "Some of these results are doubtful; see the notes after them.", "values": {"lines_allowed_by_symmetry": 81, "strongest_line_cm-1": 409, "strongest_line_percent_of_area": 23, "strongest_line_efficiency_1e-9_per_cm_per_sr": 930, "total_efficiency_1e-9_per_cm_per_sr": 4000, "lines": [{"frequency_cm-1": 38, "symmetry": "B1", "area_percent_of_strongest": null, "kinetic_energy_and_motion": "Ag 80%, S 15%"}, {"frequency_cm-1": 39, "symmetry": "A2", "area_percent_of_strongest": null, "kinetic_energy_and_motion": "Ag 85%"}, {"frequency_cm-1": 39, "symmetry": "A1", "area_percent_of_strongest": null, "kinetic_energy_and_motion": "Ag 83%"}, {"frequency_cm-1": 42, "symmetry": "A2", "area_percent_of_strongest": null, "kinetic_energy_and_motion": "Ag 55%, S 24%"}, {"frequency_cm-1": 48, "symmetry": "B2", "area_percent_of_strongest": null, "kinetic_energy_and_motion": "Ag 71%"}, {"frequency_cm-1": 55, "symmetry": "A2", "area_percent_of_strongest": 3, "kinetic_energy_and_motion": "Ag 84%"}, {"frequency_cm-1": 55, "symmetry": "A1", "area_percent_of_strongest": 8, "kinetic_energy_and_motion": "Ag 83%"}, {"frequency_cm-1": 59, "symmetry": "B2", "area_percent_of_strongest": 3, "kinetic_energy_and_motion": "Ag 60%, S 26%"}, {"frequency_cm-1": 62, "symmetry": "B1", "area_percent_of_strongest": 2, "kinetic_energy_and_motion": "Ag 83%"}, {"frequency_cm-1": 63, "symmetry": "B2", "area_percent_of_strongest": 1, "kinetic_energy_and_motion": "Ag 81%"}, {"frequency_cm-1": 69, "symmetry": "B1", "area_percent_of_strongest": "<1", "kinetic_energy_and_motion": "Ag 44%, Zn 30%, S 21%"}, {"frequency_cm-1": 70, "symmetry": "A2", "area_percent_of_strongest": 2, "kinetic_energy_and_motion": "Zn 42%, S 38%, Ag 20%"}, {"frequency_cm-1": 74, "symmetry": "A1", "area_percent_of_strongest": 7, "kinetic_energy_and_motion": "Ag 35%, Zn 32%, S 31%"}, {"frequency_cm-1": 75, "symmetry": "A1", "area_percent_of_strongest": 7, "kinetic_energy_and_motion": "Zn 52%, S 27%, Ag 18%"}, {"frequency_cm-1": 77, "symmetry": "B2", "area_percent_of_strongest": "<1", "kinetic_energy_and_motion": "Zn 49%, S 29%, Ag 17%"}, {"frequency_cm-1": 77, "symmetry": "B1", "area_percent_of_strongest": "<1", "kinetic_energy_and_motion": "S 41%, Zn 33%, Ag 19%"}, {"frequency_cm-1": 87, "symmetry": "A1", "area_percent_of_strongest": 3, "kinetic_energy_and_motion": "Zn 65%, S 27%"}, {"frequency_cm-1": 89, "symmetry": "A2", "area_percent_of_strongest": 1, "kinetic_energy_and_motion": "Zn 52%, S 34%"}, {"frequency_cm-1": 95, "symmetry": "B1", "area_percent_of_strongest": 3, "kinetic_energy_and_motion": "Zn 68%, S 26%"}, {"frequency_cm-1": 108, "symmetry": "B2", "area_percent_of_strongest": "<1", "kinetic_energy_and_motion": "Zn 76%, S 20%"}, {"frequency_cm-1": 113, "symmetry": "A2", "area_percent_of_strongest": 2, "kinetic_energy_and_motion": "Zn 46%, S 37%"}, {"frequency_cm-1": 119, "symmetry": "A1", "area_percent_of_strongest": 9, "kinetic_energy_and_motion": "S 63%, P 20%; shifts PS₄ groups"}, {"frequency_cm-1": 123, "symmetry": "B1", "area_percent_of_strongest": 3, "kinetic_energy_and_motion": "S 46%, Zn 37%"}, {"frequency_cm-1": 129, "symmetry": "B2", "area_percent_of_strongest": "<1", "kinetic_energy_and_motion": "S 60%, P 19%, Zn 16%; shifts PS₄ groups"}, {"frequency_cm-1": 132, "symmetry": "A2", "area_percent_of_strongest": "<1", "kinetic_energy_and_motion": "Zn 41%, S 41%"}, {"frequency_cm-1": 148, "symmetry": "A2", "area_percent_of_strongest": 9, "kinetic_energy_and_motion": "S 68%"}, {"frequency_cm-1": 151, "symmetry": "A1", "area_percent_of_strongest": 5, "kinetic_energy_and_motion": "S 53%, Zn 28%, P 16%"}, {"frequency_cm-1": 156, "symmetry": "B1", "area_percent_of_strongest": 4, "kinetic_energy_and_motion": "S 62%, Zn 18%"}, {"frequency_cm-1": 159, "symmetry": "B2", "area_percent_of_strongest": 4, "kinetic_energy_and_motion": "S 63%, Zn 20%"}, {"frequency_cm-1": 161, "symmetry": "A2", "area_percent_of_strongest": "<1", "kinetic_energy_and_motion": "S 66%, P 17%, Ag 15%; shifts PS₄ groups"}, {"frequency_cm-1": 168, "symmetry": "A1", "area_percent_of_strongest": 4, "kinetic_energy_and_motion": "S 72%"}, {"frequency_cm-1": 169, "symmetry": "B2", "area_percent_of_strongest": 4, "kinetic_energy_and_motion": "S 57%, Zn 20%, P 17%"}, {"frequency_cm-1": 169, "symmetry": "B1", "area_percent_of_strongest": "<1", "kinetic_energy_and_motion": "S 66%, P 19%"}, {"frequency_cm-1": 170, "symmetry": "A2", "area_percent_of_strongest": 14, "kinetic_energy_and_motion": "S 64%, Zn 20%"}, {"frequency_cm-1": 173, "symmetry": "A1", "area_percent_of_strongest": 10, "kinetic_energy_and_motion": "S 66%, P 16%, Zn 15%"}, {"frequency_cm-1": 177, "symmetry": "B1", "area_percent_of_strongest": 1, "kinetic_energy_and_motion": "S 83%; turns PS₄ groups"}, {"frequency_cm-1": 181, "symmetry": "B2", "area_percent_of_strongest": "<1", "kinetic_energy_and_motion": "S 72%, Zn 16%; turns PS₄ groups"}, {"frequency_cm-1": 215, "symmetry": "A2", "area_percent_of_strongest": "<1", "kinetic_energy_and_motion": "S 91%; bends PS₄ groups"}, {"frequency_cm-1": 216, "symmetry": "A1", "area_percent_of_strongest": 19, "kinetic_energy_and_motion": "S 91%; bends PS₄ groups"}, {"frequency_cm-1": 222, "symmetry": "B2", "area_percent_of_strongest": "<1", "kinetic_energy_and_motion": "S 90%; turns PS₄ groups"}, {"frequency_cm-1": 222, "symmetry": "B2", "area_percent_of_strongest": 2, "kinetic_energy_and_motion": "S 86%; bends PS₄ groups"}, {"frequency_cm-1": 225, "symmetry": "B1", "area_percent_of_strongest": 3, "kinetic_energy_and_motion": "S 83%; turns PS₄ groups"}, {"frequency_cm-1": 225, "symmetry": "A1", "area_percent_of_strongest": 10, "kinetic_energy_and_motion": "S 85%"}, {"frequency_cm-1": 228, "symmetry": "B1", "area_percent_of_strongest": 7, "kinetic_energy_and_motion": "S 87%; bends PS₄ groups"}, {"frequency_cm-1": 228, "symmetry": "A2", "area_percent_of_strongest": 8, "kinetic_energy_and_motion": "S 85%"}, {"frequency_cm-1": 239, "symmetry": "A1", "area_percent_of_strongest": 13, "kinetic_energy_and_motion": "S 64%, Zn 27%; stretches Zn–S"}, {"frequency_cm-1": 240, "symmetry": "B2", "area_percent_of_strongest": "<1", "kinetic_energy_and_motion": "S 78%; bends PS₄ groups"}, {"frequency_cm-1": 245, "symmetry": "A2", "area_percent_of_strongest": "<1", "kinetic_energy_and_motion": "S 68%, Zn 21%; stretches Zn–S"}, {"frequency_cm-1": 247, "symmetry": "B1", "area_percent_of_strongest": 5, "kinetic_energy_and_motion": "S 70%, Zn 19%; stretches Zn–S"}, {"frequency_cm-1": 273, "symmetry": "B2", "area_percent_of_strongest": "<1", "kinetic_energy_and_motion": "S 85%; stretches Zn–S"}, {"frequency_cm-1": 274, "symmetry": "A2", "area_percent_of_strongest": 2, "kinetic_energy_and_motion": "S 91%; bends PS₄ groups"}, {"frequency_cm-1": 276, "symmetry": "B1", "area_percent_of_strongest": 4, "kinetic_energy_and_motion": "S 83%; stretches Zn–S"}, {"frequency_cm-1": 281, "symmetry": "A1", "area_percent_of_strongest": 13, "kinetic_energy_and_motion": "S 87%; bends PS₄ groups"}, {"frequency_cm-1": 287, "symmetry": "A1", "area_percent_of_strongest": 35, "kinetic_energy_and_motion": "S 91%; bends PS₄ groups"}, {"frequency_cm-1": 290, "symmetry": "B2", "area_percent_of_strongest": 11, "kinetic_energy_and_motion": "S 88%; bends PS₄ groups"}, {"frequency_cm-1": 292, "symmetry": "A2", "area_percent_of_strongest": 3, "kinetic_energy_and_motion": "S 89%; bends PS₄ groups"}, {"frequency_cm-1": 293, "symmetry": "B1", "area_percent_of_strongest": 2, "kinetic_energy_and_motion": "S 88%; bends PS₄ groups"}, {"frequency_cm-1": 314, "symmetry": "B1", "area_percent_of_strongest": 6, "kinetic_energy_and_motion": "S 85%; bends PS₄ groups"}, {"frequency_cm-1": 314, "symmetry": "B2", "area_percent_of_strongest": 4, "kinetic_energy_and_motion": "S 86%; bends PS₄ groups"}, {"frequency_cm-1": 320, "symmetry": "A2", "area_percent_of_strongest": "<1", "kinetic_energy_and_motion": "S 81%; bends PS₄ groups"}, {"frequency_cm-1": 320, "symmetry": "A1", "area_percent_of_strongest": 6, "kinetic_energy_and_motion": "S 79%, Zn 16%; bends PS₄ groups"}, {"frequency_cm-1": 333, "symmetry": "A1", "area_percent_of_strongest": 15, "kinetic_energy_and_motion": "S 88%; bends PS₄ groups"}, {"frequency_cm-1": 333, "symmetry": "B1", "area_percent_of_strongest": 3, "kinetic_energy_and_motion": "S 88%; bends PS₄ groups"}, {"frequency_cm-1": 337, "symmetry": "A2", "area_percent_of_strongest": 7, "kinetic_energy_and_motion": "S 86%; bends PS₄ groups"}, {"frequency_cm-1": 339, "symmetry": "B2", "area_percent_of_strongest": 4, "kinetic_energy_and_motion": "S 84%; bends PS₄ groups"}, {"frequency_cm-1": 406, "symmetry": "B1", "area_percent_of_strongest": 1, "kinetic_energy_and_motion": "S 99%; stretches P–S symmetrically"}, {"frequency_cm-1": 406, "symmetry": "A2", "area_percent_of_strongest": 3, "kinetic_energy_and_motion": "S 99%; stretches P–S symmetrically"}, {"frequency_cm-1": 409, "symmetry": "B2", "area_percent_of_strongest": 23, "kinetic_energy_and_motion": "S 98%; stretches P–S symmetrically"}, {"frequency_cm-1": 409, "symmetry": "A1", "area_percent_of_strongest": 100, "kinetic_energy_and_motion": "S 99%; stretches P–S symmetrically"}, {"frequency_cm-1": 498, "symmetry": "A1", "area_percent_of_strongest": 2, "kinetic_energy_and_motion": "P 59%, S 41%; stretches P–S antisymmetrically"}, {"frequency_cm-1": 506, "symmetry": "A2", "area_percent_of_strongest": "<1", "kinetic_energy_and_motion": "P 61%, S 39%; stretches P–S antisymmetrically"}, {"frequency_cm-1": 510, "symmetry": "A1", "area_percent_of_strongest": "<1", "kinetic_energy_and_motion": "P 61%, S 38%; stretches P–S antisymmetrically"}, {"frequency_cm-1": 510, "symmetry": "B1", "area_percent_of_strongest": "<1", "kinetic_energy_and_motion": "P 63%, S 37%; stretches P–S antisymmetrically"}, {"frequency_cm-1": 511, "symmetry": "B2", "area_percent_of_strongest": "<1", "kinetic_energy_and_motion": "P 62%, S 38%; stretches P–S antisymmetrically"}, {"frequency_cm-1": 514, "symmetry": "B2", "area_percent_of_strongest": "<1", "kinetic_energy_and_motion": "P 62%, S 38%; stretches P–S antisymmetrically"}, {"frequency_cm-1": 525, "symmetry": "A2", "area_percent_of_strongest": "<1", "kinetic_energy_and_motion": "P 61%, S 39%; stretches P–S antisymmetrically"}, {"frequency_cm-1": 533, "symmetry": "A1", "area_percent_of_strongest": "<1", "kinetic_energy_and_motion": "P 64%, S 36%; stretches P–S antisymmetrically"}, {"frequency_cm-1": 535, "symmetry": "B1", "area_percent_of_strongest": "<1", "kinetic_energy_and_motion": "P 63%, S 36%; stretches P–S antisymmetrically"}, {"frequency_cm-1": 540, "symmetry": "A2", "area_percent_of_strongest": "<1", "kinetic_energy_and_motion": "P 64%, S 36%; stretches P–S antisymmetrically"}, {"frequency_cm-1": 561, "symmetry": "B1", "area_percent_of_strongest": "<1", "kinetic_energy_and_motion": "P 65%, S 35%; stretches P–S antisymmetrically"}, {"frequency_cm-1": 566, "symmetry": "B2", "area_percent_of_strongest": "<1", "kinetic_energy_and_motion": "P 63%, S 37%; stretches P–S antisymmetrically"}], "optical_modes_by_where_symmetry_allows_them": {"Raman": "21A2", "Raman and infrared": "20A1 + 20B1 + 20B2"}, "mean_electronic_permittivity": 5.81}, "structure": {"cell": {"a": 12.589, "b": 7.609, "c": 6.117}, "sites": [["Ag", "4a", 0.0731, 0.2195, 0], ["Zn", "4a", 0.1589, 0.4846, 0.4966], ["P", "4a", 0.0952, 0.7314, 0.9945], ["S", "4a", 0.0624, 0.2326, 0.4133], ["S", "4a", 0.113, 0.7482, 0.3295], ["S", "4a", 0.168, 0.9465, 0.8549], ["S", "4a", 0.1696, 0.5099, 0.881]], "relaxed_in": "r²SCAN", "starting_structure": "a measured one from the Crystallography Open Database"}, "ground_state": {"method": "r²SCAN", "program": "dft", "energy_above_hull_meV_per_atom": 0, "magnetic_order": "none"}, "notes_on_the_results": {"notes": ["Its lines under 50 cm⁻¹ aren't counted among the strongest, in the shares or in the efficiencies. They lie close to the laser's own line, and their areas go nearly as the inverse square of an unsure frequency. As calculated, and in percent of the strongest line above 50 cm⁻¹, those areas are under 1 at 38, 6 at 39, 14 at 39, 1 at 42 and under 1 at 48 cm⁻¹.", "A spectrum might not resolve the strongest and the line at 408.6 cm⁻¹. As one line, they would have an efficiency of 1141 × 10⁻⁹ per cm and steradian, but only vibrations that symmetry makes equal count as one line here.", "In the vibration at 409 cm⁻¹, with the largest move of an atom taken as 0.1 Å, the first-order changes of length include +0.06 to +0.11 Å for P–S (2.05 to 2.07 Å long), −0.06 to −0.04 Å for Zn–S (2.32 to 2.36 Å long, and changing most at 2.32) and −0.04 to −0.02 Å for Ag–S (2.53 to 2.62 Å long, and changing most at 2.62).", "For the three strongest lines above 50 cm⁻¹, the sites with at least 15% of the kinetic energy are: S2 (28%), S1 (28%), S4 (24%) and S3 (19%) in the A1 line at 409 cm⁻¹; S4 (48%) and S3 (34%) in the A1 line at 287 cm⁻¹; S2 (29%), S1 (27%), S4 (24%) and S3 (18%) in the B2 line at 409 cm⁻¹. An element's sites are numbered in the structure's order.", "With a least direct gap of only 2.71 eV in r²SCAN, the Raman strengths are rough, and in our test a gap of 1.2 eV gave ZnO the wrong strongest line. They grow fast as a gap narrows, so any error in the gap shows in them, and a laser of 2.33 eV that is near the real gap, or above it, gives other strengths, by resonance.", "Polar modes are given at their transverse frequencies, with only the Raman area that is scattered within about 15 cm⁻¹ of those. Their longitudinal and oblique waves scatter at other frequencies, up to 572 cm⁻¹, and are left out of the lines, the total and the shares.", "A separate calculation of its harmonic spectrum, by frozen waves, found no imaginary mode at its own wavevectors."]}, "run_times": {"this_property": ["r²SCAN DFPT Γ-point phonons, permittivity and Born charges with their ground state (28 atoms, 36 k-points, further k-points of its own for the field's response): 5.1 min on 16 vCPUs (AMD EPYC).", "r²SCAN DFPT Raman tensors and χ⁽²⁾ with their ground state (28 atoms, 24 k-points, 90-point k-mesh for the density and further k-points of its own for the field's response): 7.8 min on 16 vCPUs (AMD EPYC).", "Together these used 3.4 vCPU-hours."]}}